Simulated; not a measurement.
{"formula": "Sn2Se3", "space_group": "R-3c", "property": "orbital make-up of the electronic states", "method": {"name": "r²SCAN+rVV10, with Löwdin's projections of the states", "program": "our DFT code", "known_error": "In our tests on 61 crystals, our DFT code and VASP agreed within 0.05 eV on a centre and 1 point on a share nine times in ten, but another choice of orbitals often changes a share by 10 to 60% of itself, and typically moves a centre by 0.1 eV, or by 0.3 for an early metal's d and 0.7 for a metal's p."}, "notes": ["Our DFT code projects the states on free atoms' orbitals, made orthogonal by Löwdin's method, and our own script averages over energy, so counts and shares are approximate.", "A shell's centre is the mean energy of the middle 80% of its filled states, over all its element's atoms, and its marks are the means around their 10% and 90% points. Its count includes its share of the bonds, so a formally empty shell has one too.", "Energies are from the Fermi level, and states are counted down to −17 eV. A shell may have gaps between its marks, so its centre is a mean and needn't be a level. Weight in a distant band can pull a mark far out, and the centre too.", "Densities of states are of both spins, and are converged to about 5%, except beside narrow peaks and in dips. Those at the Fermi level are averaged over about 0.1 eV, so beside a steep edge they take in its tail.", "The rest of the states lies in shells that aren't named, such as most elements' outer s, or in no orbital, as between the atoms.", "These states are calculated without spin–orbit coupling, which would split Se 4p and Sn 5p."], "caution": "The crystal's structure or ground state is in some doubt; see the notes after the results.", "values": {"filled_shells": {"Sn 5s": {"electrons_per_atom": 1.6, "centre_eV": -6.71, "lower_mark_eV": -11.2, "upper_mark_eV": -0.8}, "Sn 5p": {"electrons_per_atom": 1.9, "centre_eV": null, "lower_mark_eV": null, "upper_mark_eV": -2.1}, "Se 4p": {"electrons_per_atom": 4.5, "centre_eV": -2.91, "lower_mark_eV": -6.3, "upper_mark_eV": -0.9}}, "states_at_the_fermi_level_per_eV_per_atom": 0.56, "mean_states_per_eV_per_atom_in_ranges_from_the_fermi_level": {"−1.5 to 0 eV": 0.38, "−0.3 to 0 eV": 0.7, "0 to 0.3 eV": 0.41, "0 to 1.5 eV": 0.25}, "shares_at_the_fermi_level_percent": {"Se 4p": 64, "Sn 5s": 24, "Sn 5p": 7, "the rest": 4}, "states_at_the_fermi_level_per_eV_per_atom_of_its_element": {"Sn 5s": 0.34, "Sn 5p": 0.097, "Se 4p": 0.59}}, "structure": {"cell": {"a": 6.951, "c": 19.609}, "sites": [["Sn", "12c", 0, 0, 0.1558], ["Se", "18e", 0.3177, 0, 0.25]], "relaxed_in": "r²SCAN+rVV10", "starting_structure": "a calculated one from the Alexandria database"}, "ground_state": {"method": "r²SCAN+rVV10", "program": "our DFT code", "energy_above_hull_meV_per_atom": 130, "magnetic_order": "none"}, "notes_on_the_results": {"notes": ["Part of Sn 5p lies far down, among the s bands, which pull its lower mark down to −13.4 eV, and can pull its centre too, which comes out at −5.26 eV, so neither is given as a value.", "Within 1.5 eV of the Fermi level the density of states, per eV and atom and averaged over about 0.1 eV, is highest (1.14) at the lower end of that range. Within 1.5 eV of the Fermi level it is lowest (0.041) at −1.00 eV.", "The remaining notes are on the crystal's structure and ground state.", "Another structure of this formula, one built by analogy with a form of Sn₂S₃, in space group Pnma, lies 125 meV per atom below the crystal."]}, "run_times": {"this_property": ["Our DFT code, r²SCAN+rVV10 single point with density of states (10 atoms, 6×6×6 k-mesh, 12×12×12 k-mesh for the density of states): 28 s on 16 vCPUs (AMD EPYC)."]}}